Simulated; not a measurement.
{"material": "amorphous SiO₂/largely crystalline HfO₂ with an oxide layer of Sr, at 3.6×10¹⁴ cations/cm²", "family": "thinner and thicker dipole layers between amorphous silica and largely crystalline hafnia", "design": {"dopant": "Sr", "codopant": null, "share": 50, "cations": 4}, "added_cations_1e14_per_cm2": {"Sr": 3.63}, "method": "Learned potentials made this structure. NEP89 quenched the two films, and PET-MAD relaxed them, and then, with every mass set to 25 u, melted the middle of the stack at 5000 K, held it at 3200 K for 4.5 ps, cooled it to 1400 K in 9 ps and then to 100 K, and relaxed it. r²SCAN at 500 eV (PAW, Γ point, dipole correction) then relaxed it for up to 12 steps, towards 0.12 eV/Å. Atoms tagged 0 stayed where the potentials put them, and those tagged 2 moved as one body. The undoped stacks' and crystalline oxides' values were calculated beforehand in the DFT code, with the same PAW files. A threshold shift is the vacuum step of a blank, which is the same stack with a layer of HfO₂, less this stack's. The blank's layer has as many cations as this one. What HSE06 adds to the blank is taken from a blank with eight. No cell was tested for whether bonds still join the silica to the hafnia.", "check_against_measurements": "At this dose the method failed its check. With La, Al and Y, mean shifts from the blank were 0.165 V off, where predicting no shift gives 0.166, though the three came out in the measured order. From the stack with no layer, which wasn't the check's zero, they were 0.05 V off. The measured values were interpolated or scaled from other doses, and the other elements and quantities are unchecked at this one. Measured with Sr alone, in other stacks: the most negative of five caps of unknown dose (Kirsch et al., Applied Physics Letters, 2008), whose shifts were 0.25 to 0.6 V in size (Sivasubramani et al., VLSI Symposium 2007).", "limits": "There is no silicon channel, gate metal or fixed charge, and the layer was put at the interface by hand. The potentials have no explicit long-range electrostatics. PET-MAD's energies favour large dipoles more than r²SCAN's do, so it probably exaggerates differences between layers. The slab's free faces can set its gap. The melt's height is fixed by an assumed volume for each oxide, which the added thickness mostly repeats.", "note": "This is one small glass. Its step scatters from glass to glass by 0.6 to 1.2 V, depending on the layer, so only the mean of many is a prediction. A state's shares are as the DFT code divides it among the atoms, and another division would give other shares.", "zero_of_the_shifts": "The blank only adds HfO₂ to HfO₂, which should shift nothing, yet its vacuum step lies 0.21 ± 0.05 V from that of the stack with no layer, for an unknown cause. So the zero of these shifts is unsure by about that much, and those from the blank were mostly more negative than the measured ones.", "threshold_shift_of_all_cells_V": {"mean": -0.639, "standard_error": 0.076, "cells": 128, "mean_from_the_stack_with_no_layer": -0.425}, "r2SCAN": {"vacuum_step_hafnia_less_silica_eV": -1.56, "slab_gap_eV": 3.992, "highest_filled_state_shares": {"O": 0.94, "Si": 0.04, "Hf": 0.0, "Sr": 0.01}, "lowest_empty_state_shares": {"O": 0.4, "Si": 0.0, "Hf": 0.6, "Sr": 0.0}, "threshold_shift_V": 1.268, "largest_force_left_eV_per_angstrom": 0.044, "dopants": {"Sr": {"effective_coordination_number": 4.6, "oxygen_bond_angstrom": 2.486, "share_of_its_oxygens_on_Si": 0.53, "share_of_its_oxygens_on_Hf": 0.59}}, "Si_O_Si_bridges": 45, "oxygens_on_one_Si": 6, "O_O_bonds": 0}, "structure_from_the_learned_potentials": {"cell_angstrom": [10.5, 10.5, 28.0], "elements": "O O O O Si O O Si O Si O Si O O O O O Si Si O O Si Si Si O Si O O O Si O O O Si Si O O O Si O Si O O Si O Si O O Si O O O O O Si O O O O O O Si O Si Si O O O Si O O Si O O Hf O O O O O Hf O Hf Hf O O O Hf Hf O Hf Hf O O Hf Hf O O O O O O O O O Hf O O Hf Hf O O O O O O O Hf O O O Hf Hf Hf O Hf Hf O O O Hf O O O Hf O O O Hf O Hf O Hf O O O O Sr O Sr Sr Sr", "tags": "11101010110011101010101001111111010100000111000000000001100111001111000111221212221211212222211111112212122121221211212111211122221221122111212211111111", "positions_angstrom": [[1.991, 5.155, 11.529], [7.721, 8.337, 9.753], [7.364, 1.832, 12.455], [5.884, 2.443, 5.66], [9.961, 1.934, 10.826], [0.564, 1.267, 5.575], [4.18, 1.65, 12.429], [8.22, 1.629, 8.46], [8.6, 5.929, 9.556], [2.681, 5.976, 10.271], [4.979, 0.571, 7.425], [3.121, 4.092, 7.842], [6.257, 9.207, 11.975], [0.383, 9.276, 10.07], [2.39, 3.111, 16.988], [8.508, 2.124, 5.42], [8.896, 8.985, 11.925], [9.2, 8.319, 6.037], [1.466, 8.436, 9.178], [8.0, 7.351, 5.431], [5.383, 0.746, 10.045], [5.835, 0.018, 8.678], [7.451, 8.43, 11.366], [1.862, 1.843, 8.937], [3.276, 1.653, 5.791], [4.205, 8.03, 9.147], [8.582, 2.043, 9.982], [3.189, 4.863, 9.24], [9.882, 5.828, 11.757], [0.531, 4.737, 12.1], [7.722, 4.303, 11.648], [1.46, 6.896, 9.736], [7.012, 6.582, 7.708], [8.364, 5.682, 11.138], [3.934, 6.487, 6.33], [2.958, 9.043, 9.41], [9.583, 1.3, 7.657], [5.411, 6.386, 5.635], [4.66, 1.943, 6.609], [0.157, 7.94, 5.388], [6.974, 6.236, 6.107], [10.099, 0.709, 11.877], [3.095, 1.974, 9.997], [6.607, 3.164, 12.044], [1.915, 0.639, 7.845], [9.534, 1.0, 6.053], [1.792, 3.168, 7.974], [2.84, 7.321, 5.47], [8.152, 7.243, 8.668], [7.395, 0.229, 8.272], [2.162, 9.77, 5.584], [4.149, 7.168, 7.771], [7.429, 4.682, 5.788], [3.195, 5.057, 6.555], [1.643, 8.293, 5.967], [4.546, 1.742, 15.108], [4.012, 6.944, 10.391], [9.048, 9.944, 5.786], [7.467, 2.858, 7.702], [7.518, 6.846, 11.858], [5.5, 3.149, 10.823], [4.427, 2.644, 13.753], [4.41, 3.12, 7.699], [1.981, 0.748, 6.2], [4.499, 1.86, 10.807], [0.568, 1.65, 9.764], [5.488, 8.957, 8.902], [10.41, 3.282, 11.642], [7.337, 3.072, 6.094], [9.196, 7.953, 7.64], [1.437, 8.235, 7.564], [10.414, 9.56, 11.649], [6.14, 6.145, 16.741], [0.581, 5.809, 18.732], [2.281, 0.506, 22.184], [0.528, 6.905, 22.609], [5.786, 3.552, 16.911], [2.284, 9.753, 20.6], [7.543, 8.946, 18.754], [5.782, 9.76, 20.597], [9.28, 0.508, 22.182], [5.781, 7.233, 20.797], [9.431, 9.817, 18.48], [5.781, 0.51, 22.181], [9.294, 6.198, 16.749], [9.224, 3.536, 16.92], [5.781, 1.983, 20.791], [7.49, 2.35, 17.032], [7.532, 8.347, 21.08], [7.532, 4.465, 22.554], [5.781, 5.76, 22.185], [0.532, 3.093, 21.082], [4.032, 4.464, 22.557], [0.545, 3.283, 18.937], [7.546, 7.568, 16.744], [0.219, 2.127, 17.352], [3.99, 3.22, 18.951], [1.784, 5.638, 16.397], [0.474, 4.722, 13.721], [8.95, 1.131, 17.868], [0.531, 4.463, 22.554], [9.282, 7.228, 20.788], [0.604, 2.334, 15.38], [7.534, 6.907, 22.607], [2.057, 8.401, 16.849], [7.532, 3.097, 21.08], [2.281, 7.226, 20.794], [9.55, 8.689, 16.878], [4.03, 8.345, 21.084], [9.151, 4.893, 18.488], [7.531, 9.715, 22.555], [0.53, 9.712, 22.551], [7.531, 3.508, 18.926], [2.281, 1.976, 20.793], [3.709, 0.348, 17.803], [4.055, 8.559, 18.976], [4.029, 6.906, 22.612], [5.892, 4.982, 18.404], [9.282, 1.979, 20.793], [7.594, 6.09, 18.779], [3.953, 5.743, 18.341], [2.345, 4.609, 18.483], [4.03, 3.096, 21.082], [1.681, 4.0, 15.169], [7.712, 1.474, 15.353], [2.326, 9.568, 18.435], [2.281, 5.756, 22.186], [5.78, 4.511, 20.599], [4.03, 1.656, 22.608], [4.032, 9.714, 22.557], [4.309, 2.159, 17.165], [7.53, 1.657, 22.606], [9.279, 9.756, 20.597], [3.203, 3.681, 14.04], [5.616, 9.788, 18.403], [9.282, 4.506, 20.596], [0.531, 1.654, 22.612], [7.673, 8.065, 14.909], [0.483, 7.178, 17.285], [0.519, 8.473, 18.99], [9.281, 5.759, 22.18], [5.823, 8.872, 16.708], [0.532, 8.342, 21.079], [2.283, 4.505, 20.601], [0.82, 0.394, 18.139], [0.765, 8.91, 12.792], [5.712, 3.581, 13.379], [6.468, 10.284, 14.065], [6.058, 1.155, 17.862], [4.053, 7.138, 16.374], [9.636, 7.448, 13.803], [9.232, 2.327, 13.843]]}, "structure_after_r2SCAN": {"cell_angstrom": [10.5, 10.5, 28.0], "elements": "O O O O Si O O Si O Si O Si O O O O O Si Si O O Si Si Si O Si O O O Si O O O Si Si O O O Si O Si O O Si O Si O O Si O O O O O Si O O O O O O Si O Si Si O O O Si O O Si O O Hf O O O O O Hf O Hf Hf O O O Hf Hf O Hf Hf O O Hf Hf O O O O O O O O O Hf O O Hf Hf O O O O O O O Hf O O O Hf Hf Hf O Hf Hf O O O Hf O O O Hf O O O Hf O Hf O Hf O O O O Sr O Sr Sr Sr", "tags": "11101010110011101010101001111111010100000111000000000001100111001111000111221212221211212222211111112212122121221211212111211122221221122111212211111111", "positions_angstrom": [[2.071, 5.15, 11.521], [7.734, 8.315, 9.78], [7.541, 1.837, 12.439], [5.884, 2.443, 5.66], [9.971, 1.911, 10.83], [0.564, 1.267, 5.575], [4.24, 1.695, 12.402], [8.22, 1.629, 8.46], [8.666, 5.938, 9.526], [2.731, 5.987, 10.26], [4.979, 0.571, 7.425], [3.121, 4.092, 7.842], [6.341, 9.153, 12.048], [0.405, 9.288, 10.035], [2.706, 3.156, 16.905], [8.508, 2.124, 5.42], [8.995, 8.942, 11.927], [9.2, 8.319, 6.037], [1.496, 8.442, 9.169], [8.0, 7.351, 5.431], [5.376, 0.704, 10.057], [5.835, 0.018, 8.678], [7.532, 8.397, 11.404], [1.862, 1.843, 8.937], [3.276, 1.653, 5.791], [4.233, 8.034, 9.139], [8.601, 2.036, 9.977], [3.216, 4.869, 9.23], [9.979, 5.798, 11.72], [0.618, 4.704, 12.076], [7.831, 4.279, 11.562], [1.503, 6.906, 9.744], [7.012, 6.582, 7.708], [8.454, 5.673, 11.105], [3.934, 6.487, 6.33], [2.986, 9.045, 9.404], [9.583, 1.3, 7.657], [5.411, 6.386, 5.635], [4.66, 1.943, 6.609], [0.157, 7.94, 5.388], [6.974, 6.236, 6.107], [10.152, 0.69, 11.877], [3.12, 1.99, 9.982], [6.745, 3.133, 11.981], [1.915, 0.639, 7.845], [9.534, 1.0, 6.053], [1.792, 3.168, 7.974], [2.84, 7.321, 5.47], [8.152, 7.243, 8.668], [7.395, 0.229, 8.272], [2.162, 9.77, 5.584], [4.149, 7.168, 7.771], [7.429, 4.682, 5.788], [3.195, 5.057, 6.555], [1.643, 8.293, 5.967], [4.756, 1.793, 15.056], [4.059, 6.952, 10.39], [9.048, 9.944, 5.786], [7.467, 2.858, 7.702], [7.619, 6.809, 11.872], [5.613, 3.105, 10.775], [4.584, 2.675, 13.7], [4.41, 3.12, 7.699], [1.981, 0.748, 6.2], [4.538, 1.873, 10.781], [0.577, 1.633, 9.764], [5.516, 8.95, 8.883], [10.48, 3.26, 11.63], [7.337, 3.072, 6.094], [9.196, 7.953, 7.64], [1.437, 8.235, 7.564], [10.488, 9.556, 11.624], [6.494, 6.172, 16.67], [0.933, 5.844, 18.658], [2.65, 0.542, 22.109], [0.897, 6.941, 22.533], [6.135, 3.569, 16.84], [2.653, 9.789, 20.524], [7.898, 8.963, 18.657], [6.15, 9.796, 20.521], [9.649, 0.544, 22.107], [6.15, 7.269, 20.722], [9.804, 9.836, 18.404], [6.15, 0.546, 22.105], [9.634, 6.227, 16.683], [9.569, 3.555, 16.842], [6.15, 2.019, 20.715], [7.829, 2.357, 17.017], [7.901, 8.383, 21.005], [7.9, 4.501, 22.478], [6.15, 5.796, 22.11], [0.901, 3.129, 21.007], [4.401, 4.5, 22.481], [0.9, 3.313, 18.862], [7.886, 7.606, 16.713], [0.57, 2.132, 17.296], [4.337, 3.268, 18.87], [2.085, 5.671, 16.298], [0.605, 4.703, 13.699], [9.309, 1.149, 17.821], [0.9, 4.499, 22.478], [9.65, 7.264, 20.712], [0.897, 2.315, 15.314], [7.903, 6.943, 22.532], [2.445, 8.401, 16.779], [7.901, 3.133, 21.004], [2.65, 7.262, 20.719], [9.916, 8.72, 16.8], [4.399, 8.381, 21.009], [9.505, 4.918, 18.412], [7.9, 9.751, 22.48], [0.898, 9.748, 22.475], [7.891, 3.531, 18.864], [2.65, 2.012, 20.717], [4.06, 0.366, 17.716], [4.416, 8.591, 18.918], [4.398, 6.942, 22.537], [6.226, 5.009, 18.321], [9.651, 2.015, 20.717], [7.944, 6.106, 18.711], [4.291, 5.778, 18.205], [2.69, 4.651, 18.404], [4.399, 3.132, 21.006], [1.901, 4.021, 15.119], [7.983, 1.435, 15.352], [2.695, 9.576, 18.351], [2.65, 5.792, 22.11], [6.149, 4.547, 20.523], [4.399, 1.692, 22.533], [4.401, 9.75, 22.482], [4.634, 2.193, 17.107], [7.899, 1.693, 22.53], [9.648, 9.792, 20.522], [3.397, 3.756, 13.968], [5.957, 9.812, 18.325], [9.651, 4.542, 20.521], [0.9, 1.69, 22.536], [7.991, 8.102, 14.877], [0.845, 7.205, 17.201], [0.887, 8.489, 18.911], [9.65, 5.795, 22.104], [6.139, 8.902, 16.624], [0.901, 8.378, 21.004], [2.652, 4.541, 20.526], [1.178, 0.402, 18.069], [0.907, 8.912, 12.718], [5.872, 3.593, 13.309], [6.718, 10.262, 14.102], [6.38, 1.191, 17.829], [4.418, 7.126, 16.137], [9.886, 7.393, 13.77], [9.428, 2.38, 13.867]]}, "run_times": ["melt and quench of 2 cells with the learned potential PET-MAD, 64 runs (152 atoms): 2,214 to 6,472 s each on 4 vCPUs (AMD EPYC, Intel Xeon).", "r²SCAN relaxation, 128 runs (152 atoms): 79 to 532 s each on 16 vCPUs (AMD EPYC, Intel Xeon).", "HSE06 single point, 4 runs (152 atoms): 392 to 471 s each on 16 vCPUs (AMD EPYC)."]}